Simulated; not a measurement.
{"formula": "MnRhSi", "space_group": "Pnma", "property": "plasma frequency and Fermi velocity", "method": {"name": "r²SCAN", "program": "The DFT code and BoltzTraP2 26.3.1", "known_error": "In our tests on 28 metals, its plasma frequencies missed the measured ones by 13% in the median and were mostly too high, most of all in the magnets Fe and FeSn, at 1.7 and 2.6 times the measured."}, "notes": ["BoltzTraP2 interpolated the bands from 1400 irreducible k-points. The sums over the Fermi surface are at 300 K, without spin–orbit coupling. The plasma frequency is Drude's, unscreened. All electrons are taken to have one mean free path λ, which isn't calculated. Correlations that make electrons heavier are left out.", "These are the figures of the magnetic order that is given, and can change much with that order.", "The remaining notes are on the crystal's structure and ground state.", "r²SCAN can give a metal moments that are too large, or that the real one lacks, and can choose the wrong order.", "r²SCAN's large moments on Mn made several metals' volumes over 5% too large in our tests."], "values": {"plasma_frequency_eV": 3.25, "rms_fermi_velocity_1e5_m_per_s": 4.62, "resistivity_times_mean_free_path_1e-16_ohm_m2": 23.6, "lowest_plasma_frequency_eV": 3.05, "highest_plasma_frequency_eV": 3.5, "resistivity_times_mean_free_path_along_best_axis_1e-16_ohm_m2": 20.0, "resistivity_times_mean_free_path_along_worst_axis_1e-16_ohm_m2": 28.1, "spin_polarisation_of_current_percent": 52}, "structure": {"cell": {"a": 6.084, "b": 3.821, "c": 7.177}, "sites": [["Mn", "4c", 0.027, 0.25, 0.1811], ["Rh", "4c", 0.1613, 0.25, 0.5639], ["Si", "4c", 0.2734, 0.25, 0.8773]], "relaxed_in": "r²SCAN", "starting_structure": "a calculated one from the Materials Project"}, "ground_state": {"method": "r²SCAN", "program": "dft", "energy_above_hull_meV_per_atom": 0, "magnetic_order": "ferromagnetic"}, "notes_on_the_results": {"notes": ["The plasma frequency is 3.50 eV along b, 3.17 along a and 3.05 along c, with a root mean square of 3.25.", "The resistivity times λ is 20.0 × 10⁻¹⁶ Ω m² along b, 24.0 along a and 28.1 along c, with a harmonic mean of 23.6.", "The mean plasma frequency is 2.83 eV for the majority spin and 1.60 eV for the minority spin, which add in squares. In these sums the two spins have 0.12 and 0.14 states per eV and atom, with root-mean-square velocities of 5.91 and 3.10 × 10⁵ m/s. With one relaxation time, the current's spin polarisation is 52%, in favour of the majority spin."]}, "run_times": {"this_property": ["r²SCAN single point with band energies, 11 runs (12 atoms, 528 k-points, spin-polarised): from 32 s (bands at 90 k-points) to 76 s (bands at 350 k-points) on 16 vCPUs, summing to 9.7 min.", "BoltzTraP2, band interpolation and Boltzmann transport, 4 runs (12 atoms, 13 bands): from 7 s (90 irreducible k-points) to 19 s (1,400 irreducible k-points) on 4 vCPUs (Intel Xeon), summing to 42 s.", "Together these used 2.6 vCPU-hours."]}}